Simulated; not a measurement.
{"formula": "GeS2", "space_group": "P4_2/nmc", "property": "barrier to an ion's migration", "of": {"ion": "S", "charge": -2, "mechanism": "vacancy", "path": "the easiest"}, "method": {"name": "r²SCAN+rVV10 in a supercell, on paths from nudged elastic bands in the learned potential PET-MAD", "program": "The DFT code, with UPET 0.3.1 and ASE 3.30 for the paths", "known_error": "For doubly charged ions in crystals without moments we have compared only four barriers with measurements, which plain r²SCAN missed by 0.1 to 0.3 eV, three of them too low."}, "notes": ["The remaining notes are on the crystal's structure and ground state.", "A real form can lie above another if it is made at high pressure or temperature. DFT can also misrank two forms, as r²SCAN puts rutile above anatase, and hcp Co above bcc.", "The gap in r²SCAN+rVV10 is typically 20 to 30% too narrow, by our tests."], "caution": "Some of these results are doubtful; see the notes after them.", "structure": {"origin_choice": 2, "cell": {"a": 3.476, "c": 11.006}, "sites": [["Ge", "2a", 0.75, 0.25, 0.75], ["S", "4d", 0.25, 0.25, 0.1221]], "relaxed_in": "r²SCAN+rVV10", "starting_structure": "a calculated one from the Materials Project"}, "values": {"barrier_eV": null}, "ground_state": {"method": "r²SCAN+rVV10", "program": "dft", "energy_above_hull_meV_per_atom": 26, "magnetic_order": "none"}, "notes_on_the_results": {"notes": ["No barrier is given, since with the charge of S as a simple ion, the vacancy's supercell has no gap left, so either that isn't its charge or the supercell is too small.", "The search ran in the learned potential PET-MAD, in a supercell of 54 atoms that repeats every 10.4 Å, with the crystal's lattice held. The vacancy is made by removing S²⁻, against a uniform background charge. S has covalent bonds here, so a real vacancy may take a lower charge.", "Energies are counted from the vacancy's lowest form, and the potential's values, in the same supercell, are in brackets. Those values and all of the potential's other figures below come from structures that the potential relaxed and DFT didn't. The hop calculated in r²SCAN+rVV10 is one of 3.74 Å along ⟨221⟩, with its saddle at 0.14 eV (1.28).", "The potential's own energies, on structures that it relaxed and DFT didn't, give 1.28 eV in this supercell. Taken as they stand, DFT's give a path in the ab plane at 0.14 eV. That figure fails a check, so it may be far off, and doesn't count as a value.", "In the supercell the potential has 1.28 eV for the saddle that limits its own easiest path, and on the same structures, with no atom moved, a second potential, PET-OMat, has 1.10 eV.", "The remaining notes are on the crystal's structure and ground state.", "The crystal lies 26 meV per atom above another structure of this formula, a measured one (COD 1528803) in space group I-42d, whose strongest bonds, judged by their lengths, form a three-dimensional network."]}, "run_times": {"this_property": ["The learned potential PET-MAD, relaxations and nudged elastic bands for a vacancy's hops, then single points of the smaller cell in PET-OMat (53 atoms, at least 4 paths, minima and saddles relaxed again with 215 atoms): 58 min on 16 vCPUs (AMD EPYC).", "The learned potential PET-MAD, finite-difference Hessian to precondition DFT's steps, 2 runs (53 atoms): 46 s each on 4 vCPUs (AMD EPYC).", "r²SCAN+rVV10 single point, 13 runs (53 atoms, 1 k-point, charged cell): 22 to 34 s each on 4 vCPUs (Intel Xeon), summing to 6.0 min.", "Together these used 16 vCPU-hours."]}}